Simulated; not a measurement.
{"formula": "RbH2PO4", "space_group": "Fdd2", "property": "Raman spectrum", "method": {"name": "harmonic modes at Γ, from force constants, Born charges and Raman tensors by perturbation theory in r²SCAN, with Placzek's formula for a powder's areas at 532 nm and 300 K, off resonance", "program": "The DFT code, with our own scripts for the modes, their symmetries and their areas", "known_error": "In our tests on 40 insulators, half of 110 measured Raman lines were met within 1.4%, and nine in ten within 7%; the line of largest area was the one that is measured strongest in 8 of 10 crystals (whose spectra we took from memory), and no efficiency was set against a measured one."}, "notes": ["Strongest means of largest area. Widths aren't calculated, and a narrow line may stand taller.", "Only a few kinds of bond are examined in naming a mode's motion, so it may also stretch others.", "Polar modes are given at their transverse frequencies, with only the Raman area that is scattered within about 15 cm⁻¹ of those. Their longitudinal and oblique waves scatter at other frequencies, and are left out of the lines, the total and the shares.", "Stability away from Γ wasn't calculated.", "The remaining notes are on the crystal's structure and ground state.", "The gap in r²SCAN is typically 20 to 30% too narrow, by our tests."], "caution": "Some of these results are doubtful; see the notes after them.", "structure": {"cell": {"a": 10.739, "b": 10.878, "c": 7.285}, "sites": [["Rb", "8a", 0, 0, 0], ["H", "16b", 0.0708, 0.2095, 0.6346], ["P", "8a", 0, 0, 0.5187], ["O", "16b", 0.0289, 0.3856, 0.1287], ["O", "16b", 0.1138, 0.0288, 0.3873]], "relaxed_in": "r²SCAN", "starting_structure": "a calculated one from the Materials Project"}, "values": {"lines_allowed_by_symmetry": 45, "strongest_line_cm-1": 2469, "strongest_line_percent_of_area": 24, "strongest_line_efficiency_1e-9_per_cm_per_sr": 42, "total_efficiency_1e-9_per_cm_per_sr": 180, "lines": [{"frequency_cm-1": 76, "symmetry": "B1", "area_percent_of_strongest": 3, "kinetic_energy_and_motion": "Rb 97%"}, {"frequency_cm-1": 78, "symmetry": "B2", "area_percent_of_strongest": 1, "kinetic_energy_and_motion": "Rb 98%"}, {"frequency_cm-1": 81, "symmetry": "A2", "area_percent_of_strongest": 1, "kinetic_energy_and_motion": "Rb 78%"}, {"frequency_cm-1": 84, "symmetry": "B1", "area_percent_of_strongest": 1, "kinetic_energy_and_motion": "O 50%, Rb 36%"}, {"frequency_cm-1": 85, "symmetry": "B2", "area_percent_of_strongest": 2, "kinetic_energy_and_motion": "O 67%, Rb 22%"}, {"frequency_cm-1": 100, "symmetry": "B2", "area_percent_of_strongest": "<1", "kinetic_energy_and_motion": "O 56%, Rb 32%"}, {"frequency_cm-1": 107, "symmetry": "B1", "area_percent_of_strongest": "<1", "kinetic_energy_and_motion": "O 70%, Rb 18%"}, {"frequency_cm-1": 123, "symmetry": "A1", "area_percent_of_strongest": 2, "kinetic_energy_and_motion": "Rb 53%, O 33%"}, {"frequency_cm-1": 126, "symmetry": "A2", "area_percent_of_strongest": "<1", "kinetic_energy_and_motion": "O 54%, P 23%, Rb 22%; shifts H₂PO₄ groups"}, {"frequency_cm-1": 157, "symmetry": "B1", "area_percent_of_strongest": 3, "kinetic_energy_and_motion": "O 95%; turns H₂PO₄ groups"}, {"frequency_cm-1": 189, "symmetry": "B2", "area_percent_of_strongest": "<1", "kinetic_energy_and_motion": "O 70%, P 29%; shifts H₂PO₄ groups"}, {"frequency_cm-1": 197, "symmetry": "A2", "area_percent_of_strongest": "<1", "kinetic_energy_and_motion": "O 96%; turns H₂PO₄ groups"}, {"frequency_cm-1": 207, "symmetry": "B2", "area_percent_of_strongest": "<1", "kinetic_energy_and_motion": "O 84%; turns H₂PO₄ groups"}, {"frequency_cm-1": 245, "symmetry": "A1", "area_percent_of_strongest": 2, "kinetic_energy_and_motion": "O 94%; turns H₂PO₄ groups"}, {"frequency_cm-1": 258, "symmetry": "B1", "area_percent_of_strongest": "<1", "kinetic_energy_and_motion": "O 78%, P 17%; shifts H₂PO₄ groups"}, {"frequency_cm-1": 353, "symmetry": "A1", "area_percent_of_strongest": 9, "kinetic_energy_and_motion": "O 96%; bends H₂PO₄ groups"}, {"frequency_cm-1": 353, "symmetry": "A2", "area_percent_of_strongest": "<1", "kinetic_energy_and_motion": "O 98%; bends H₂PO₄ groups"}, {"frequency_cm-1": 388, "symmetry": "A1", "area_percent_of_strongest": 7, "kinetic_energy_and_motion": "O 94%; bends H₂PO₄ groups"}, {"frequency_cm-1": 462, "symmetry": "A2", "area_percent_of_strongest": 12, "kinetic_energy_and_motion": "O 92%; bends H₂PO₄ groups"}, {"frequency_cm-1": 478, "symmetry": "B1", "area_percent_of_strongest": 7, "kinetic_energy_and_motion": "O 64%, P 30%; bends H₂PO₄ groups"}, {"frequency_cm-1": 500, "symmetry": "A1", "area_percent_of_strongest": 5, "kinetic_energy_and_motion": "O 78%, P 22%; bends H₂PO₄ groups"}, {"frequency_cm-1": 514, "symmetry": "B2", "area_percent_of_strongest": 3, "kinetic_energy_and_motion": "O 76%, P 20%; bends H₂PO₄ groups"}, {"frequency_cm-1": 524, "symmetry": "B1", "area_percent_of_strongest": 3, "kinetic_energy_and_motion": "O 73%, P 22%; bends H₂PO₄ groups"}, {"frequency_cm-1": 554, "symmetry": "A2", "area_percent_of_strongest": 5, "kinetic_energy_and_motion": "O 76%, P 21%; bends H₂PO₄ groups"}, {"frequency_cm-1": 566, "symmetry": "B2", "area_percent_of_strongest": 4, "kinetic_energy_and_motion": "O 82%; bends H₂PO₄ groups"}, {"frequency_cm-1": 860, "symmetry": "A2", "area_percent_of_strongest": "<1", "kinetic_energy_and_motion": "O 88%; stretches P–O symmetrically"}, {"frequency_cm-1": 898, "symmetry": "A1", "area_percent_of_strongest": 78, "kinetic_energy_and_motion": "O 89%; stretches P–O symmetrically"}, {"frequency_cm-1": 927, "symmetry": "B1", "area_percent_of_strongest": 3, "kinetic_energy_and_motion": "O 57%, P 35%; stretches P–O antisymmetrically"}, {"frequency_cm-1": 943, "symmetry": "B2", "area_percent_of_strongest": 3, "kinetic_energy_and_motion": "O 58%, P 39%; stretches P–O antisymmetrically"}, {"frequency_cm-1": 985, "symmetry": "A1", "area_percent_of_strongest": 36, "kinetic_energy_and_motion": "O 46%, H 28%, P 26%; stretches P–O symmetrically"}, {"frequency_cm-1": 1019, "symmetry": "A2", "area_percent_of_strongest": 2, "kinetic_energy_and_motion": "H 91%; bends H₂PO₄ groups"}, {"frequency_cm-1": 1053, "symmetry": "A1", "area_percent_of_strongest": 8, "kinetic_energy_and_motion": "H 70%, O 24%; bends H₂PO₄ groups"}, {"frequency_cm-1": 1054, "symmetry": "B1", "area_percent_of_strongest": 3, "kinetic_energy_and_motion": "H 87%; bends H₂PO₄ groups"}, {"frequency_cm-1": 1055, "symmetry": "B2", "area_percent_of_strongest": 2, "kinetic_energy_and_motion": "H 93%; bends H₂PO₄ groups"}, {"frequency_cm-1": 1086, "symmetry": "A2", "area_percent_of_strongest": "<1", "kinetic_energy_and_motion": "O 63%, P 30%; stretches P–O symmetrically"}, {"frequency_cm-1": 1119, "symmetry": "B2", "area_percent_of_strongest": 2, "kinetic_energy_and_motion": "O 52%, P 42%; stretches P–O antisymmetrically"}, {"frequency_cm-1": 1133, "symmetry": "B1", "area_percent_of_strongest": "<1", "kinetic_energy_and_motion": "O 55%, P 40%; stretches P–O antisymmetrically"}, {"frequency_cm-1": 1298, "symmetry": "A1", "area_percent_of_strongest": 2, "kinetic_energy_and_motion": "H 95%; bends H₂PO₄ groups"}, {"frequency_cm-1": 1304, "symmetry": "A2", "area_percent_of_strongest": "<1", "kinetic_energy_and_motion": "H 95%; bends H₂PO₄ groups"}, {"frequency_cm-1": 1318, "symmetry": "B1", "area_percent_of_strongest": "<1", "kinetic_energy_and_motion": "H 92%; bends H₂PO₄ groups"}, {"frequency_cm-1": 1327, "symmetry": "B2", "area_percent_of_strongest": "<1", "kinetic_energy_and_motion": "H 87%; bends H₂PO₄ groups"}, {"frequency_cm-1": 2464, "symmetry": "B2", "area_percent_of_strongest": 9, "kinetic_energy_and_motion": "H 92%; stretches O–H"}, {"frequency_cm-1": 2467, "symmetry": "B1", "area_percent_of_strongest": 20, "kinetic_energy_and_motion": "H 91%; stretches O–H"}, {"frequency_cm-1": 2469, "symmetry": "A1", "area_percent_of_strongest": 100, "kinetic_energy_and_motion": "H 91%; stretches O–H"}, {"frequency_cm-1": 2629, "symmetry": "A2", "area_percent_of_strongest": 75, "kinetic_energy_and_motion": "H 93%; stretches O–H"}], "optical_modes_by_where_symmetry_allows_them": {"Raman": "11A2", "Raman and infrared": "10A1 + 12B1 + 12B2"}, "mean_electronic_permittivity": 2.24}, "ground_state": {"method": "r²SCAN", "program": "dft", "energy_above_hull_meV_per_atom": 0, "magnetic_order": "none"}, "notes_on_the_results": {"notes": ["The line at 898 cm⁻¹ is 78% as strong as the strongest, so the calculation's error could make them change places.", "In the vibration at 2469 cm⁻¹, with the largest move of an atom taken as 0.1 Å, the first-order changes of length include +0.11 Å for O–H (1.03 Å long).", "For the three strongest lines, the sites with at least 15% of the kinetic energy are: H (91%) in the A1 line at 2469 cm⁻¹; O2 (65%) and O1 (23%) in the A1 line at 898 cm⁻¹; H (93%) in the A2 line at 2629 cm⁻¹. An element's sites are numbered in the structure's order."]}, "run_times": {"this_property": ["r²SCAN DFPT Γ-point phonons, permittivity and Born charges with their ground state (16 atoms, 45 k-points, further k-points of its own for the field's response): 23 s on 16 vCPUs (AMD EPYC).", "r²SCAN DFPT Raman tensors and χ⁽²⁾ with their ground state (16 atoms, 3×3×3 k-mesh, further k-points of its own for the field's response): 20 s on 16 vCPUs (AMD EPYC).", "Together these used 11 vCPU-minutes."]}}